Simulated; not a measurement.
{"material": "amorphous SiO₂/largely crystalline HfO₂ with an oxide layer of 50% Yb and 50% Zr, at 3.6×10¹⁴ cations/cm²", "family": "thinner and thicker dipole layers between amorphous silica and largely crystalline hafnia", "design": {"dopant": "Zr", "codopant": "Yb", "share": 50, "cations": 4}, "added_cations_1e14_per_cm2": {"Yb": 1.81, "Zr": 1.81}, "method": "Learned potentials made this structure. NEP89 quenched the two films, and PET-MAD relaxed them, and then, with every mass set to 25 u, melted the middle of the stack at 5000 K, held it at 3200 K for 4.5 ps, cooled it to 1400 K in 9 ps and then to 100 K, and relaxed it. r²SCAN in VASP at 420 eV (PAW, Γ point, dipole correction) then relaxed it for up to 12 steps, towards 0.12 eV/Å. Atoms tagged 0 stayed where the potentials put them, and those tagged 2 moved as one body. A threshold shift is the vacuum step of a blank, which is the same stack with a layer of HfO₂, less this stack's. The learned potential is poor for open 4f shells, so it melted Lu in place of Yb, and only the DFT relaxation tells the two apart. There Yb is trivalent, with its 4f electrons held in the core, so their levels are left out of the gap. Our DFT code has no PAW file of Eu, Gd or Yb with 4f in the core, so VASP calculated these cells. The undoped ones are our DFT code's. The blank's layer has as many cations as this one. What HSE06 adds to the blank is taken from a blank with eight. No cell was tested for whether bonds still join the silica to the hafnia.", "check_against_measurements": "At this dose the method failed its check. With La, Al and Y, mean shifts from the blank were 0.165 V off, where predicting no shift gives 0.166, though the three came out in the measured order. From the stack with no layer, which wasn't the check's zero, they were 0.05 V off. The measured values were interpolated or scaled from other doses, and the other elements and quantities are unchecked at this one. No measured shift was compared for Yb. No measured shift was compared for Zr.", "limits": "There is no silicon channel, gate metal or fixed charge, and the layer was put at the interface by hand. The potentials have no explicit long-range electrostatics. PET-MAD's energies favour large dipoles more than r²SCAN's do, so it probably exaggerates differences between layers. The slab's free faces can set its gap. The melt's height is fixed by an assumed volume for each oxide, which the added thickness mostly repeats.", "note": "This is one small glass. Its step scatters from glass to glass by 0.6 to 1.2 V, depending on the layer, so only the mean of many is a prediction. A state's shares are of its weight inside VASP's PAW spheres, and another division would give other shares.", "zero_of_the_shifts": "The blank only adds HfO₂ to HfO₂, which should shift nothing, yet its vacuum step lies 0.21 ± 0.05 V from that of the stack with no layer, for an unknown cause. So the zero of these shifts is unsure by about that much, and those from the blank were mostly more negative than the measured ones. This layer's mean shift is negative from the blank and positive from the stack with no layer, so the calculation doesn't show which way it moves a threshold.", "threshold_shift_of_all_cells_V": {"mean": -0.121, "standard_error": 0.069, "cells": 128, "mean_from_the_stack_with_no_layer": 0.092}, "r2SCAN": {"vacuum_step_hafnia_less_silica_eV": -1.403, "slab_gap_eV": 4.298, "highest_filled_state_shares": {"Si": 0.0, "O": 0.88, "Hf": 0.04, "Zr": 0.04, "Yb": 0.04}, "lowest_empty_state_shares": {"Si": 0.0, "O": 0.13, "Hf": 0.5, "Zr": 0.34, "Yb": 0.02}, "threshold_shift_V": -0.536, "largest_force_left_eV_per_angstrom": 0.088, "dopants": {"Yb": {"effective_coordination_number": 5.36, "oxygen_bond_angstrom": 2.212, "share_of_its_oxygens_on_Si": 0.36, "share_of_its_oxygens_on_Hf": 0.55}, "Zr": {"effective_coordination_number": 4.53, "oxygen_bond_angstrom": 2.064, "share_of_its_oxygens_on_Si": 0.2, "share_of_its_oxygens_on_Hf": 0.8}}, "Si_O_Si_bridges": 42, "oxygens_on_one_Si": 12, "O_O_bonds": 0}, "structure_from_the_learned_potentials": {"cell_angstrom": [10.5, 10.5, 28.0], "elements": "Si O O Si O O O O O O O O O O Si O O O O Si O Si O Si O O O Si O O Si O Si Si O O O O O Si O O Si Si Si Si Si O O O O O O Si Si O O O Si Si Si Si O O O O O O Si Si O O O O O Hf O O Hf Hf O O O Hf Hf O Hf O Hf O O Hf O O O O O O O O O O Hf Hf O Hf O Hf Hf Hf O O Hf O O O O O O O O Hf O O O O O O Hf O O Hf O Hf Hf O Hf O Hf Hf Hf O O O O O Zr Yb O O O O Yb Zr O", "tags": "01100000110010110111111101010010011001101110101111100110110000110000011012222112121222122211122222122121112111112111221112112121122211112221212211111111111", "positions_angstrom": [[5.218, 5.362, 8.047], [9.799, 10.076, 11.928], [8.425, 3.669, 9.445], [4.324, 3.213, 6.158], [1.137, 1.319, 5.974], [6.629, 0.207, 6.176], [0.399, 10.289, 8.128], [4.559, 6.758, 7.488], [4.799, 4.749, 12.099], [10.322, 1.973, 9.366], [2.836, 3.386, 5.516], [2.194, 7.564, 6.704], [8.895, 7.243, 12.495], [7.838, 1.337, 8.294], [1.093, 3.004, 9.308], [9.114, 6.132, 10.111], [4.456, 1.588, 6.287], [8.901, 9.303, 9.585], [5.883, 7.145, 11.396], [10.28, 4.516, 13.802], [5.496, 5.327, 9.637], [4.234, 10.013, 9.446], [0.89, 8.902, 10.24], [6.643, 2.425, 16.984], [0.028, 6.51, 5.556], [8.198, 1.206, 10.728], [10.154, 7.907, 7.709], [8.848, 5.876, 11.714], [5.563, 3.87, 5.282], [4.366, 4.037, 7.581], [0.902, 9.655, 11.717], [4.326, 9.26, 6.336], [7.028, 4.199, 5.984], [9.481, 4.897, 9.156], [7.353, 9.443, 11.826], [3.38, 8.829, 8.7], [7.637, 2.713, 6.192], [5.02, 9.443, 10.713], [1.789, 0.532, 11.916], [1.472, 2.885, 6.253], [3.671, 3.81, 14.418], [7.382, 5.102, 11.718], [5.889, 8.686, 11.82], [0.607, 7.782, 6.386], [4.694, 3.478, 13.129], [0.201, 0.11, 6.507], [8.516, 10.132, 10.925], [6.14, 3.293, 13.852], [7.934, 2.492, 15.98], [5.448, 1.384, 16.573], [5.356, 8.788, 13.327], [1.792, 2.91, 7.844], [9.182, 0.542, 6.195], [5.904, 5.549, 11.204], [8.697, 2.074, 9.447], [9.522, 5.233, 7.605], [9.998, 4.764, 12.226], [2.075, 2.81, 10.568], [10.381, 8.952, 8.941], [7.81, 1.194, 6.692], [5.103, 0.162, 6.728], [3.623, 8.076, 7.275], [0.499, 4.481, 9.506], [10.291, 3.024, 14.395], [5.194, 0.178, 8.336], [0.514, 9.245, 5.672], [6.644, 5.122, 7.279], [0.252, 3.848, 5.78], [9.777, 5.136, 6.018], [2.858, 1.587, 11.273], [3.978, 2.231, 12.286], [8.309, 4.967, 5.296], [8.646, 5.047, 16.772], [5.337, 8.363, 20.893], [5.338, 5.644, 20.709], [1.84, 6.898, 22.29], [1.839, 5.644, 20.709], [6.835, 6.893, 18.239], [8.598, 5.695, 18.63], [5.335, 1.643, 22.282], [3.452, 6.74, 18.903], [3.585, 0.35, 22.647], [10.478, 9.931, 19.106], [7.086, 9.48, 21.179], [0.087, 4.235, 21.196], [1.834, 3.118, 20.9], [3.397, 8.082, 17.451], [7.084, 2.79, 22.716], [8.834, 1.643, 22.285], [8.837, 3.121, 20.904], [3.726, 4.228, 19.095], [5.309, 5.456, 18.5], [7.079, 9.728, 18.978], [7.086, 8.044, 22.713], [1.83, 0.394, 20.696], [8.841, 5.649, 20.715], [8.834, 0.396, 20.696], [1.839, 8.365, 20.892], [1.613, 6.469, 16.956], [0.085, 2.789, 22.718], [5.335, 0.392, 20.695], [1.44, 1.356, 16.318], [3.587, 4.233, 21.189], [1.541, 0.473, 18.274], [0.066, 4.834, 18.96], [7.69, 8.582, 17.325], [3.588, 8.046, 22.711], [2.033, 5.226, 18.569], [9.941, 1.606, 15.79], [2.925, 5.473, 15.472], [10.204, 0.119, 14.614], [9.325, 7.411, 17.675], [5.338, 6.896, 22.292], [7.441, 8.387, 15.354], [7.05, 4.49, 19.135], [3.436, 1.361, 18.052], [7.084, 0.348, 22.652], [3.59, 5.601, 22.664], [3.409, 0.76, 10.007], [4.469, 6.219, 16.702], [10.4, 8.022, 15.198], [3.588, 9.481, 21.175], [10.29, 1.81, 17.993], [2.509, 4.077, 16.789], [7.088, 5.601, 22.669], [3.682, 9.519, 19.023], [8.838, 8.367, 20.901], [3.356, 0.571, 14.823], [8.824, 0.718, 18.697], [5.337, 3.117, 20.897], [0.095, 5.602, 22.672], [1.834, 1.643, 22.283], [8.662, 10.382, 16.915], [5.196, 0.234, 18.411], [7.217, 4.506, 15.114], [6.011, 3.949, 16.827], [0.089, 9.483, 21.177], [0.082, 0.348, 22.652], [8.84, 6.9, 22.297], [10.211, 6.368, 16.054], [7.087, 4.235, 21.194], [1.019, 5.358, 14.541], [3.585, 2.79, 22.713], [0.092, 8.046, 22.711], [9.01, 5.336, 14.457], [6.992, 1.796, 18.45], [5.434, 7.843, 15.049], [1.735, 9.64, 14.869], [1.892, 9.386, 17.095], [5.279, 9.001, 16.998], [1.22, 8.749, 12.97], [6.097, 6.035, 14.638], [9.116, 8.846, 13.802], [3.396, 2.028, 16.011], [3.29, 7.788, 15.252]]}, "structure_after_r2SCAN": {"cell_angstrom": [10.5, 10.5, 28.0], "elements": "Si O O Si O O O O O O O O O O Si O O O O Si O Si O Si O O O Si O O Si O Si Si O O O O O Si O O Si Si Si Si Si O O O O O O Si Si O O O Si Si Si Si O O O O O O Si Si O O O O O Hf O O Hf Hf O O O Hf Hf O Hf O Hf O O Hf O O O O O O O O O O Hf Hf O Hf O Hf Hf Hf O O Hf O O O O O O O O Hf O O O O O O Hf O O Hf O Hf Hf O Hf O Hf Hf Hf O O O O O Zr Yb O O O O Yb Zr O", "tags": "01100000110010110111111101010010011001101110101111100110110000110000011012222112121222122211122222122121112111112111221112112121122211112221212211111111111", "positions_angstrom": [[5.218, 5.362, 8.047], [9.693, 9.822, 11.978], [8.393, 3.623, 9.456], [4.324, 3.213, 6.158], [1.137, 1.319, 5.974], [6.629, 0.207, 6.176], [0.399, 10.289, 8.128], [4.559, 6.758, 7.488], [4.571, 4.627, 12.053], [10.301, 1.957, 9.353], [2.836, 3.386, 5.516], [2.194, 7.564, 6.704], [8.675, 7.074, 12.54], [7.838, 1.337, 8.294], [1.055, 3.008, 9.293], [8.977, 6.061, 10.135], [4.456, 1.588, 6.287], [8.879, 9.277, 9.563], [5.651, 7.07, 11.465], [9.889, 4.261, 13.801], [5.407, 5.313, 9.635], [4.204, 10.025, 9.43], [0.854, 8.808, 10.234], [6.19, 2.124, 16.952], [0.028, 6.51, 5.556], [8.21, 1.12, 10.753], [10.154, 7.907, 7.709], [8.634, 5.734, 11.71], [5.563, 3.87, 5.282], [4.366, 4.037, 7.581], [0.82, 9.524, 11.726], [4.326, 9.26, 6.336], [7.028, 4.199, 5.984], [9.426, 4.869, 9.154], [7.25, 9.324, 11.81], [3.38, 8.829, 8.7], [7.637, 2.713, 6.192], [4.963, 9.447, 10.708], [1.566, 0.485, 11.804], [1.472, 2.885, 6.253], [3.346, 3.686, 14.332], [7.16, 4.999, 11.704], [5.739, 8.628, 11.824], [0.607, 7.782, 6.386], [4.42, 3.363, 13.095], [0.201, 0.11, 6.507], [8.458, 10.025, 10.938], [5.844, 3.116, 13.828], [7.498, 2.181, 15.975], [4.97, 1.102, 16.56], [5.194, 8.75, 13.332], [1.792, 2.91, 7.844], [9.182, 0.542, 6.195], [5.691, 5.474, 11.222], [8.681, 2.028, 9.475], [9.522, 5.233, 7.605], [9.711, 4.554, 12.22], [2.013, 2.796, 10.56], [10.381, 8.952, 8.941], [7.81, 1.194, 6.692], [5.103, 0.162, 6.728], [3.623, 8.076, 7.275], [0.452, 4.48, 9.514], [9.866, 2.767, 14.4], [5.194, 0.178, 8.336], [0.514, 9.245, 5.672], [6.644, 5.122, 7.279], [0.252, 3.848, 5.78], [9.777, 5.136, 6.018], [2.695, 1.502, 11.232], [3.793, 2.074, 12.292], [8.309, 4.967, 5.296], [8.246, 4.73, 16.719], [4.842, 7.991, 20.813], [4.844, 5.272, 20.629], [1.346, 6.526, 22.21], [1.345, 5.273, 20.629], [6.37, 6.54, 18.19], [8.136, 5.357, 18.566], [4.84, 1.271, 22.202], [2.965, 6.402, 18.877], [3.091, -0.022, 22.567], [9.987, 9.589, 19.04], [6.592, 9.109, 21.099], [-0.407, 3.864, 21.116], [1.34, 2.746, 20.82], [2.954, 7.737, 17.429], [6.589, 2.418, 22.636], [8.339, 1.271, 22.205], [8.342, 2.749, 20.824], [3.241, 3.888, 19.019], [4.84, 5.11, 18.452], [6.599, 9.385, 18.937], [6.592, 7.673, 22.632], [1.336, 0.022, 20.615], [8.346, 5.277, 20.635], [8.339, 0.024, 20.616], [1.344, 7.993, 20.812], [1.165, 6.176, 16.916], [-0.41, 2.418, 22.638], [4.841, 0.02, 20.615], [0.978, 1.018, 16.32], [3.092, 3.861, 21.109], [1.055, 0.116, 18.241], [-0.402, 4.497, 18.9], [7.212, 8.241, 17.312], [3.094, 7.674, 22.631], [1.562, 4.899, 18.496], [9.501, 1.348, 15.781], [2.515, 5.202, 15.422], [9.767, -0.138, 14.612], [8.858, 7.09, 17.622], [4.843, 6.525, 22.211], [7.039, 8.067, 15.35], [6.589, 4.154, 19.07], [2.955, 0.987, 18.023], [6.589, -0.024, 22.572], [3.096, 5.229, 22.584], [3.314, 0.724, 9.971], [3.991, 5.884, 16.707], [10.015, 7.767, 15.091], [3.093, 9.109, 21.095], [9.799, 1.478, 17.959], [2.053, 3.77, 16.692], [6.593, 5.23, 22.589], [3.254, 9.154, 18.969], [8.343, 7.996, 20.821], [2.908, 0.346, 14.805], [8.338, 0.381, 18.64], [4.843, 2.745, 20.817], [-0.4, 5.23, 22.592], [1.339, 1.271, 22.203], [8.18, 10.031, 16.879], [4.729, -0.102, 18.356], [6.824, 4.288, 15.132], [5.563, 3.651, 16.789], [-0.406, 9.111, 21.097], [-0.412, -0.024, 22.572], [8.345, 6.528, 22.217], [9.794, 6.146, 16.001], [6.592, 3.863, 21.114], [0.616, 5.09, 14.544], [3.09, 2.419, 22.632], [-0.403, 7.674, 22.631], [8.605, 5.089, 14.422], [6.523, 1.458, 18.411], [5.011, 7.645, 14.967], [1.311, 9.392, 14.894], [1.449, 9.037, 17.092], [4.855, 8.69, 16.942], [1.298, 8.637, 12.929], [5.689, 5.812, 14.66], [8.611, 8.672, 13.84], [2.937, 1.758, 16.038], [2.906, 7.509, 15.233]]}, "run_times": ["melt and quench of 2 cells with the learned potential PET-MAD, 64 runs (155 atoms): 2,494 to 3,785 s each on 4 vCPUs (AMD EPYC, Intel Xeon).", "r²SCAN relaxation in VASP, 128 runs (155 atoms): 905 to 5,719 s each on 16 vCPUs (AMD EPYC, Intel Xeon).", "HSE06 single point in VASP, 4 runs (155 atoms): 1,157 to 1,692 s each on 16 vCPUs (AMD EPYC, Intel Xeon)."]}